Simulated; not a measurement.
{"formula": "CoTa2O6", "space_group": "P321", "property": "Bader charges", "method": {"name": "r²SCAN+U (U = 2.3 eV on Co), with Bader's analysis of the density", "program": "our DFT code", "known_error": "In our tests on over 100 crystals, our DFT code's and VASP's mean charges of an element differed by 0.01 e in the median, and by about 0.3 e at most, in perchlorates, where our DFT code's match a calculation with all the electrons."}, "notes": ["A Bader charge is not an oxidation state: in a salt it's usually smaller, and in an alloy it also counts how the atoms share the space.", "Our own script averages the atoms' charges, and gives any maximum of the density on a bond between two like atoms of a non-metal or metalloid to those atoms.", "The values leave out spin–orbit coupling.", "The remaining notes are on the crystal's structure and ground state.", "In our tests on oxides, the gap in r²SCAN with a U missed measured ones by 0.5 eV on average, and was about as often too wide as too narrow.", "r²SCAN+U can choose the wrong magnetic order, or give one to a crystal that really has none."], "caution": "The crystal's structure or ground state is in some doubt; see the notes after the results.", "values": {"mean_charges_e": {"Co": 1.44, "Ta": 3.05, "O": -1.26}, "mean_basin_volumes_Å3": {"Co": 8.8, "Ta": 9.1, "O": 12.2}}, "structure": {"cell": {"a": 8.715, "c": 4.56}, "sites": [["Co", "1a", 0, 0, 0], ["Co", "2d", "1/3", "2/3", 0.4943], ["Ta", "3e", 0.6394, 0, 0], ["Ta", "3f", 0.3054, 0, 0.5], ["O", "6g", 0.0992, 0.542, 0.7387], ["O", "6g", 0.1127, 0.8791, 0.7635], ["O", "6g", 0.2102, 0.7804, 0.2568]], "relaxed_in": "r²SCAN+U (U = 2.3 eV on Co)", "starting_structure": "a calculated one from the Alexandria database"}, "ground_state": {"method": "r²SCAN+U", "program": "our DFT code", "energy_above_hull_meV_per_atom": 12, "magnetic_order": "ferrimagnetic", "kind_of_order_is_decided_in_this_method": false}, "notes_on_the_results": {"notes": ["The remaining notes are on the crystal's structure and ground state.", "The crystal lies 12 meV per atom above another structure of this formula, one from the Materials Project in space group P4_2/mnm.", "The magnetic order is undecided, since the lowest states are too close to rank with confidence."]}, "run_times": {"this_property": ["Our DFT code, r²SCAN+U single point with Bader charges (27 atoms, 200 k-points, spin-polarised): 71 s on 16 vCPUs (AMD EPYC)."]}}